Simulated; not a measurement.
{"formula": "C6H18FeHgN4Sb2Se5", "space_group": "P-1", "property": "magnetic ground state among collinear orders", "method": {"name": "r²SCAN+rVV10", "program": "dft", "known_error": "On insulators without a U in our tests, it told rightly whether a magnet has a net moment or is an antiferromagnet in 124 of 135, missed measured ordered moments by 0.4 μB on average, and gave an order to 9 of 22 that really have none. Its competing phases and elements may have used any of our builds. Put on one zero, their energies agreed within 0.13 meV per atom in nine of ten, but about one magnetic run in fifty ended in another state."}, "notes": ["The moments are spins alone, and a site's is that within a sphere whose radius is about 0.4 of its atom's shortest bond.", "A label such as N3 counts that element's sites, in the structure's order.", "The values with spin–orbit coupling rest on a further run, with no atom moved and the spins started along c. All the others leave it out.", "Without a U, the gap in r²SCAN+rVV10 of a compound with moments on an open d shell can be several times too narrow."], "caution": "Some of these results are doubtful; see the notes after them.", "structure": {"cell": {"a": 7.475, "b": 10.574, "c": 12.613, "alpha": 69.1, "beta": 79.83, "gamma": 88.03}, "sites": [["N", "2i", 0.0069, 0.2652, 0.2767], ["N", "2i", 0.1735, 0.9574, 0.2362], ["N", "2i", 0.2125, 0.2252, 0.0806], ["N", "2i", 0.4811, 0.2258, 0.2086], ["H", "2i", -0.0053, 0.1133, 0.0711], ["H", "2i", 0.0384, 0.9294, 0.265], ["H", "2i", 0.0522, 0.3514, 0.2845], ["H", "2i", 0.0366, 0.3661, -0.0143], ["H", "2i", 0.0928, 0.777, 0.6532], ["H", "2i", 0.1465, 0.7848, 0.8264], ["H", "2i", 0.1577, 0.612, 0.8403], ["H", "2i", 0.1597, 0.903, 0.0901], ["H", "2i", 0.1637, 0.4263, 0.0651], ["H", "2i", 0.1769, 0.143, 0.9538], ["H", "2i", 0.2451, 0.8774, 0.2789], ["H", "2i", 0.3644, 0.9821, 0.088], ["H", "2i", 0.3637, 0.6463, 0.9522], ["H", "2i", 0.3997, 0.3468, 0.9332], ["H", "2i", 0.4319, 0.4184, 0.0996], ["H", "2i", 0.4312, 0.8512, 0.79], ["H", "2i", 0.4724, 0.1847, 0.0085], ["H", "2i", 0.4805, 0.7287, 0.7394], ["Hg", "2i", 0.1599, 0.3333, 0.72], ["Fe", "2i", 0.219, 0.1321, 0.2748], ["Sb", "2i", 0.2985, 0.5732, 0.3777], ["Sb", "2i", 0.4274, 0.1709, 0.5342], ["C", "2i", 0.0671, 0.6975, 0.8312], ["C", "2i", 0.0884, 0.3384, 0.0672], ["C", "2i", 0.143, 0.1189, 0.0473], ["C", "2i", 0.2165, 0.9832, 0.1112], ["C", "2i", 0.3988, 0.2714, 0.0199], ["C", "2i", 0.495, 0.3269, 0.091], ["Se", "2i", 0.127, 0.3421, 0.4966], ["Se", "2i", 0.164, 0.6143, 0.1924], ["Se", "2i", 0.252, 0.0028, 0.4785], ["Se", "2i", 0.3176, 0.0887, 0.7555], ["Se", "2i", 0.4027, 0.5267, 0.6858]], "relaxed_in": "r²SCAN+rVV10", "starting_structure": "a measured one from the Crystallography Open Database"}, "values": {"magnetic_order": "antiferromagnetic", "kind_of_order_is_decided_in_this_method": true, "net_moment_μB_per_formula_unit": 0.0, "site_moments_μB": {"N3": [0.04, -0.04], "Fe": [3.3, -3.3]}, "with_spin_orbit": {"sizes_of_spin_moments_μB": {"Fe": 3.3}}, "without_it_on_the_same_k_points": {"sizes_of_spin_moments_μB": {"Fe": 3.3}}, "list_of_orders": [{"order": "the ground state's order (spins opposed in all of the Fe–Fe pairs at 5.79 Å, all at 7.35 Å, all at 8.73 Å and all at 8.93 Å)", "energy_meV_per_magnetic_atom": -2.1}, {"order": "spins opposed in all of the Fe–Fe pairs at 5.79 Å, all at 7.35 Å, all at 8.73 Å and none at 8.93 Å", "energy_meV_per_magnetic_atom": -2.1}, {"order": "spins opposed in all of the Fe–Fe pairs at 5.79 Å, all at 7.35 Å, none at 8.73 Å and none at 8.93 Å", "energy_meV_per_magnetic_atom": -2.1}, {"order": "spins opposed in all of the Fe–Fe pairs at 5.79 Å, all at 7.35 Å, none at 8.73 Å and all at 8.93 Å", "energy_meV_per_magnetic_atom": -2.1}, {"order": "parallel spins", "energy_meV_per_magnetic_atom": 0}]}, "ground_state": {"method": "r²SCAN+rVV10", "program": "dft", "energy_above_hull_meV_per_atom": 80}, "notes_on_the_results": {"notes": ["By their coarse meshes of k-points, the list's energies can be several meV off.", "Spins are opposed in all of the Fe–Fe pairs at 5.79 Å and in all at 7.35 Å. The spins form alternating (001) layers, 5.2 to 6.4 Å apart.", "This is the lowest state found from 17 collinear starts. The list's distances and energies, per Fe, are from rougher runs with fewer k-points, on the structure relaxed from parallel spins. With the full k-points, and relaxed only where that promised a gain, this state lies 2.1 meV per Fe below parallel spins. Relaxing this order promised next to no gain, so its structure is the one to which the parallel start relaxed. The list leaves out further states, from −1.8 up."]}}